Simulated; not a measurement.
{"formula": "CsLiY2S4", "space_group": "Cmcm", "property": "band gap", "method": {"name": "HSE06, without phonons or spin–orbit coupling, but for the values that name the coupling", "program": "dft", "known_error": "In our tests on 150 semiconductors to which it gave 1 to 4 eV, HSE06 missed the measured gap by 0.3 eV on average, and was up to about 1 eV too narrow in ionic ones."}, "notes": ["HSE06's band edges were sought on its k-mesh, at points where the ground state's bands lie at or near their edges, and where its own levels pointed to a narrower gap. So a place that symmetry doesn't fix is usually taken from those bands, and is only rough.", "Coordinates of k are in the reciprocal axes of the conventional cell."], "values": {"band_gap_eV": 2.88, "gap_type": "indirect", "valence_top_at": "near k = (0, 1, 0.44)", "conduction_bottom_at": "zone-boundary point k = (0, 1, 0)", "least_direct_gap_eV": 2.95, "least_direct_gap_at": "near k = (0, 1, 0.33)", "band_gap_with_spin_orbit_eV": 2.88}, "structure": {"cell": {"a": 4.051, "b": 13.77, "c": 14.046}, "sites": [["Cs", "4c", 0, 0.1047, 0.25], ["Li", "4c", 0, 0.8243, 0.25], ["Y", "8f", 0, 0.3654, 0.0598], ["S", "4a", 0, 0, 0], ["S", "4c", 0, 0.4102, 0.25], ["S", "8f", 0, 0.2583, 0.6028]], "relaxed_in": "r²SCAN+rVV10", "starting_structure": "a calculated one from the Alexandria database"}, "ground_state": {"method": "r²SCAN+rVV10", "program": "dft", "energy_above_hull_meV_per_atom": 14, "band_gap_eV": 2.29, "magnetic_order": "none"}, "notes_on_the_results": {"notes": ["At their nearest, the two edges' k-points lie 0.20 Å⁻¹ apart.", "Spin–orbit coupling doesn't change the gap in r²SCAN on this structure, and so is taken not to change HSE06's."]}, "run_times": {"this_property": ["HSE06 single point with band energies (16 atoms, 24 k-points, bands at 5 k-points): 20 s on 16 vCPUs (Intel Xeon).", "r²SCAN single point, 2 runs (16 atoms): 17 s (96 k-points) and 24 s (24 k-points) on 4 vCPUs (Intel Xeon).", "r²SCAN single point with band energies (16 atoms, 24 k-points, bands at 60 k-points): 14 s on 16 vCPUs (Intel Xeon).", "r²SCAN single point with band energies, 2 runs (16 atoms, 24 k-points): 18 s (bands at 9 k-points) and 27 s (bands at 25 k-points) on 4 vCPUs (Intel Xeon).", "r²SCAN+SOC single point with band energies (16 atoms, 24 k-points, with a search for the band edges over many further k-points): 17 s on 16 vCPUs (Intel Xeon).", "Together these used 19 vCPU-minutes.", "Of these, the runs added for a study of the band edges with spin–orbit coupling (methods run: r²SCAN, r²SCAN+SOC) used 14 vCPU-minutes.", "A calculation may also rest on runs that weren't added for it."]}}